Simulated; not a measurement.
{"formula": "Cu2Cd", "space_group": "P6_3/mmc", "property": "Bader charges", "method": {"name": "r²SCAN, with Bader's analysis of the density", "program": "our DFT code", "known_error": "In our tests on over 100 crystals, our DFT code's and VASP's mean charges of an element differed by 0.01 e in the median, and by about 0.3 e at most, in perchlorates, where our DFT code's match a calculation with all the electrons."}, "notes": ["A Bader charge is not an oxidation state: in a salt it's usually smaller, and in an alloy it also counts how the atoms share the space.", "Our own script averages the atoms' charges, and gives any maximum of the density on a bond between two like atoms of a non-metal or metalloid to those atoms.", "Electrons between the atoms, as in an electride, count as an atom's unless the density has a maximum there."], "values": {"mean_charges_e": {"Cu": -0.15, "Cd": 0.29}, "mean_basin_volumes_Å3": {"Cu": 13.0, "Cd": 16.9}}, "structure": {"cell": {"a": 4.973, "c": 8.003}, "sites": [["Cu", "2a", 0, 0, 0], ["Cu", "6h", 0.1686, 0.3372, 0.25], ["Cd", "4f", "1/3", "2/3", 0.5616]], "relaxed_in": "r²SCAN", "starting_structure": "a calculated one from the Materials Project"}, "ground_state": {"method": "r²SCAN", "program": "our DFT code", "energy_above_hull_meV_per_atom": 10, "magnetic_order": "none"}, "run_times": {"this_property": ["Our DFT code, r²SCAN single point with Bader charges (12 atoms, 700 k-points): 32 s on 4 vCPUs (AMD EPYC)."]}}